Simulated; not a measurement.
{"formula": "KTlOsCl6", "space_group": "C2", "property": "band gap", "method": {"name": "HSE06, without phonons or spin–orbit coupling", "program": "dft", "known_error": "In our one test on a magnet of a 4d or 5d metal HSE06's gap was about 2 eV wider than the measured one, and in 44 magnetic insulators of 3d metals it missed by 0.7 eV on average."}, "notes": ["HSE06's band edges were sought on its k-mesh, at points where the ground state's bands lie at or near their edges, and where its own levels pointed to a narrower gap. So a place that symmetry doesn't fix is usually taken from those bands, and is only rough.", "Spin–orbit coupling, which is left out, may change this gap.", "Coordinates of k are in the reciprocal axes of the conventional cell.", "The remaining notes are on the crystal's structure and ground state.", "The magnetic orders were compared without spin–orbit coupling, which is strong on Os, and can change which is lowest.", "r²SCAN+rVV10 can choose the wrong magnetic order, or give one to a crystal that really has none."], "caution": "The crystal's structure or ground state is in some doubt; see the notes after the results.", "structure": {"cell": {"a": 14.031, "b": 11.869, "c": 7.053, "beta": 118.32}, "sites": [["K", "2a", 0, 0, 0], ["K", "2b", 0, 0.3049, 0.5], ["Tl", "4c", 0.168, 0.7027, 0.7707], ["Os", "4c", 0.2418, 0.0474, 0.645], ["Cl", "4c", 0.1093, 0.9148, 0.4643], ["Cl", "4c", 0.13, 0.6837, 0.1874], ["Cl", "4c", 0.1428, 0.1158, 0.8163], ["Cl", "4c", 0.1488, 0.174, 0.3512], ["Cl", "4c", 0.1635, 0.4827, 0.5324], ["Cl", "4c", 0.1692, 0.4212, 0.0676]], "relaxed_in": "r²SCAN+rVV10", "starting_structure": "a calculated one from the Alexandria database"}, "values": {"band_gap_eV": 1.55, "gap_type": "indirect", "valence_top_at": "zone-boundary point k = (0.5, 0.5, −0.5)", "conduction_bottom_at": "zone-boundary point k = (0.5, 0.5, 0)", "least_direct_gap_eV": 1.66, "least_direct_gap_at": "near k = (0.22, 0.65, 0.02)", "band_gap_with_spin_orbit_eV": null}, "ground_state": {"method": "r²SCAN+rVV10", "program": "dft", "energy_above_hull_meV_per_atom": 82, "band_gap_eV": 0.41, "band_gap_with_spin_orbit_eV": 0.41, "magnetic_order": "antiferromagnetic", "kind_of_order_is_decided_in_this_method": false}, "notes_on_the_results": {"notes": ["HSE06 with spin–orbit coupling isn't set up here for magnets. The change that the coupling makes in r²SCAN+rVV10 would leave a gap of 1.56 eV, but what it does to this partly filled shell there needn't hold in HSE06.", "The remaining notes are on the crystal's structure and ground state.", "The crystal's relaxation began in space group P312 with 9 atoms in the primitive cell, and didn't keep that symmetry.", "The magnetic order is undecided, since the orders that were compared may have ended in different structures or states."]}, "run_times": {"this_property": ["HSE06 single point with band energies (18 atoms, 18 k-points, bands at 10 k-points, spin-polarised): 4.3 min on 16 vCPUs (Intel Xeon).", "PBEsol+U single point (18 atoms, 6 k-points, spin-polarised): 42 s on 4 vCPUs (Intel Xeon).", "PBEsol+U single point (18 atoms, 6 k-points, spin-polarised): 12 s on 16 vCPUs (Intel Xeon).", "PBEsol+U search for the lowest filling of the orbitals (18 atoms, 6 k-points, spin-polarised, light settings): 2.2 min on 4 vCPUs (Intel Xeon).", "HSE06 single point with band energies (18 atoms, 18 k-points, bands at 13 k-points, spin-polarised): 13 min on 32 vCPUs (Intel Xeon).", "Together these used 8.5 vCPU-hours."]}}